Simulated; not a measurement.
{"formula": "CoNiSb4", "space_group": "P2/m", "property": "orbital make-up of the electronic states", "method": {"name": "r²SCAN, with Löwdin's projections of the states", "program": "our DFT code", "known_error": "In our tests on 61 crystals, our DFT code and VASP agreed within 0.05 eV on a centre and 1 point on a share nine times in ten, but another choice of orbitals often changes a share by 10 to 60% of itself, and typically moves a centre by 0.1 eV, or by 0.3 for an early metal's d and 0.7 for a metal's p."}, "notes": ["Our DFT code projects the states on free atoms' orbitals, made orthogonal by Löwdin's method, and our own script averages over energy, so counts and shares are approximate.", "A shell's centre is the mean energy of the middle 80% of its filled states, over all its element's atoms, and its marks are the means around their 10% and 90% points. Its count includes its share of the bonds, so a formally empty shell has one too.", "Energies are from the Fermi level, and states are counted down to −12 eV, or −17 for Sb 5s and Sb 5p. A shell may have gaps between its marks, so its centre is a mean and needn't be a level. Weight in a distant band can pull a mark far out, and the centre too.", "Densities of states are of both spins, and are converged to about 5%, except beside narrow peaks and in dips. Those at the Fermi level are averaged over about 0.1 eV, so beside a steep edge they take in its tail.", "The rest of the states lies in shells that aren't named, such as most elements' outer s, or in no orbital, as between the atoms. Most metals' empty p shells aren't projected on, so their neighbours' counts and shares take in part of that weight.", "These states are calculated without spin–orbit coupling, which would split Sb 5p.", "The remaining notes are on the crystal's structure and ground state.", "r²SCAN puts the magnetic metals Cr, Fe and Co too low in energy beside many of their compounds, so one that has been made can seem unstable, most of all where that element is among its competing phases."], "values": {"filled_shells": {"Co 3d": {"electrons_per_atom": 8.1, "centre_eV": -1.7, "lower_mark_eV": -3.3, "upper_mark_eV": -0.8}, "Ni 3d": {"electrons_per_atom": 8.9, "centre_eV": -2.46, "lower_mark_eV": -3.7, "upper_mark_eV": -1.6}, "Sb 5s": {"electrons_per_atom": 1.7, "centre_eV": -9.39, "lower_mark_eV": -11.7, "upper_mark_eV": -4.9}, "Sb 5p": {"electrons_per_atom": 3.3, "centre_eV": -3.25, "lower_mark_eV": -7.2, "upper_mark_eV": -0.9}}, "states_at_the_fermi_level_per_eV_per_atom": 0.26, "mean_states_per_eV_per_atom_in_ranges_from_the_fermi_level": {"−1.5 to 0 eV": 0.78, "−0.3 to 0 eV": 0.28, "0 to 0.3 eV": 0.25, "0 to 1.5 eV": 0.42}, "shares_at_the_fermi_level_percent": {"Sb 5p": 61, "Co 3d": 18, "Ni 3d": 10, "Sb 5s": 6, "the rest": 6}, "states_at_the_fermi_level_per_eV_per_atom_of_its_element": {"Co 3d": 0.29, "Ni 3d": 0.15, "Sb 5s": 0.023, "Sb 5p": 0.24}}, "structure": {"cell": {"a": 5.288, "b": 3.71, "c": 6.323, "beta": 89.87}, "sites": [["Co", "1a", 0, 0, 0], ["Ni", "1h", 0.5, 0.5, 0.5], ["Sb", "2m", 0.2098, 0, 0.6444], ["Sb", "2n", 0.284, 0.5, 0.1377]], "relaxed_in": "r²SCAN", "starting_structure": "a calculated one from the Open Quantum Materials Database"}, "ground_state": {"method": "r²SCAN", "program": "our DFT code", "energy_above_hull_meV_per_atom": 33, "magnetic_order": "none"}, "notes_on_the_results": {"notes": ["Within 1.5 eV of the Fermi level the density of states, per eV and atom and averaged over about 0.1 eV, is highest (1.29) at the lower end of that range. Within 1.5 eV of the Fermi level it is lowest (0.24) at +0.15 eV."]}, "run_times": {"this_property": ["Our DFT code, r²SCAN single point with density of states (6 atoms, 420 k-points, 2,574-point k-mesh for the density of states): 31 s on 16 vCPUs (AMD EPYC)."]}}